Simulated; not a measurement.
{"step": "Ir(CH2CHCH2)3* → Ir(CH2CHCH2)2* + CH2CHCH2*", "covered_by": "H*, 10 in the cell, or 5.5 a nm²", "face": "Ir(211)", "about": "Part of a network of reactions for the thermal atomic layer deposition of Ir on itself. The slab was cut from the crystal at rev-vdW-DF2's lattice (a = 3.859 Å), and is 8.5 Å thick, with its lowest 50% of atoms held. It has (111) terraces three atoms wide, between (100) steps. In rev-vdW-DF2's tests of this slab with Cl, CO and an adatom, a finer k-mesh than the energies' moved an energy of adsorption by up to 0.008 eV (0.4%), a wider cell (where the site was the same) by 0.009 eV (0.5%), and more held layers by 0.02 eV (1.2%), where the percentages are of those energies' mean size.", "method": "Plane-wave PAW DFT in our DFT code. rev-vdW-DF2 made the structures and vibrations, from starts that learned potentials proposed, and r²SCAN+rVV10, optB88-vdW and RPBE are single points on those structures. optB88-vdW is close kin to rev-vdW-DF2, so their agreement shows little. RPBE has no dispersion, so it binds large fragments too weakly, to the slab and to each other. A star marks what is adsorbed. Energies are electronic, with no zero-point energy unless they say so. PET-MAD ran with D3 dispersion. The slab is Ir120, with its lowest 60 atoms held, in a cell of 1.82 nm² by 25 Å, with a dipole correction. Its k-mesh is 2×2 shifted for structures and 2×2 shifted for energies, which are extrapolated from a Gaussian smearing of 0.2 eV. Each energy had a search for lower electronic states. rev-vdW-DF2's also tested for a magnet, and the other methods have spin only where it found one. In a bond or a structure the slab's atoms are marked (s) and the layer's (l), and z is from the slab's highest atom under the layer alone. Atoms count as bonded within 1.22 times the sum of their covalent radii plus 0.1 Å, and hollows of different stacking aren't told apart. Wavenumbers are with the slab held still, so by the reduced mass the stretch of a bond to one of its atoms is too low, by up to about half where that atom is much the lighter. The layer is held still too, so the stretch of a heavy atom's bond to one of its light atoms can be several times too low. The layer's copies are spectators, and whatever the equation names is added to them. Every structure has that same count, which stay whole on the slab but are arranged anew, and its energy is taken against the layer alone, as its own search arranged it, which needn't be the lowest way. What is added can squeeze the spectators into the rest of a small cell, which can cost more than on a wide face at this coverage. Only a metal atom that is added, bare or in a complex, may bond to spectators, and not if one of its ligands is their like. Any other bond to one counts as another species, and so as another step. Whether such a layer would form, or last at a process's temperature, isn't tested here. Each reactant and product is at its lowest found, in a cell of its own with the whole layer. But Ir(CH2CHCH2)3* was sought by landing the free molecule, so a lower form may lie behind a barrier. A path may pass through such a form, and the values still count from the given one.", "the_layer_alone_in_rev-vdW-DF2": {"copies_by_their_bonds": {"H to 2 Ir": 10}}, "search": "The learned potential PET-MAD began 32 scans, tried tops in 64 further arrangements of the spectators, and refined the lowest. DFT tried 3 of its lowest paths, and a lower one may exist. Moves between sites, of the spectators too, are taken to be faster than the step.", "known_errors": ["Against 15 barriers of small molecules on Ru, Rh, Ir and NiAl, derived from measurements (three are those of functionals that match molecular beams, one of them RPBE), the mean absolute error was 0.41 eV (46% of the mean size) in rev-vdW-DF2, 0.50 (55%) in r²SCAN+rVV10, 0.35 (39%) in optB88-vdW and 0.16 (18%) in RPBE. On average rev-vdW-DF2 put the 7 from the gas 0.56 eV (77%) too low, the 5 splittings on the surface 0.29 eV (31%) too low and the 3 recombinations 0.28 eV (22%) too high. In rev-vdW-DF2, 29 differences between them of over 0.2 eV (0.87 on average) were 58% off, and 86% had the right sign. So rev-vdW-DF2 missed our pass mark (0.2 eV and 25%, with differences under 50% off and 85% right in sign). RPBE met it. Trends between faces are barely tested. No measured case had a halogen, a precursor or a large ligand, or was on Mo or a silicide.", "In all 26 whole reactions that were checked against tabulated enthalpies (of metal halides, carbonyls and RuO₄), all four methods put the way from the gaseous precursor to the film too far uphill, by a mean 1.6 to 1.9 eV a molecule (47% to 57% of the mean size). Their spread doesn't show this error, and how it's shared among the steps is unknown.", "That check is of clean faces. Among spectators only two values were checked, water's binding among O on Ru and CO's barrier to burning among O on Rh (with 0.44 of a layer, against the measured 0.5), and the mean absolute error was 0.18 eV (20% of the mean size) in rev-vdW-DF2, 0.33 (37%) in r²SCAN+rVV10, 0.18 (21%) in optB88-vdW and 0.27 (30%) in RPBE. These are too few for a pass.", "A lower arrangement may exist. A fragment that is no step's reactant has seldom had such a start.", "Of 161 random states and tops on covered faces, a search twice as long from another seed found one lower by over 0.1 eV for 29 (18%), by 1.12 eV at most, and only a higher one for 25. It found one for 1 of the 2 that had none.", "In 14 random cases with no spin in the narrower cells, VASP's r²SCAN+rVV10 gave the saddles' heights over their two ends within 0.008 eV of this program's on average (1.0% of their mean size), and 0.04 eV at worst."], "outcome": "The top is a saddle that was converged on DFT's forces, with a negative curvature along its mode. DFT relaxations from its two sides gave the structures before and after it. Those could stop at 0.05 eV/Å, so either may be a shelf and no true minimum.", "top_above_the_reactants_eV": {"covered": {"rev-vdW-DF2": 0.27, "r²SCAN+rVV10": 0.35, "optB88-vdW": 0.23, "RPBE": 0.16, "range": "0.19 eV, 75% of their mean size (0.12 eV without RPBE)"}, "clean": {"rev-vdW-DF2": 0.21, "r²SCAN+rVV10": 0.23, "optB88-vdW": 0.19, "RPBE": 0.16}}, "top_above_the_free_molecule_eV": {"covered": {"rev-vdW-DF2": -3.35, "r²SCAN+rVV10": -4.09, "optB88-vdW": -3.13, "RPBE": -0.5, "range": "3.59 eV, 130% of their mean size (0.96 eV without RPBE)", "signs": "agree"}, "clean": {"rev-vdW-DF2": -5.31, "r²SCAN+rVV10": -6.09, "optB88-vdW": -5.13, "RPBE": -2.7}}, "rise_of_the_top_from_the_clean_face_eV": {"rev-vdW-DF2": 1.96, "r²SCAN+rVV10": 1.99, "optB88-vdW": 2.0, "RPBE": 2.2, "range": "0.24 eV, 12% of their mean size (0.04 eV without RPBE)", "signs": "agree"}, "rates": {"about": "By transition-state theory, at kT/h over the highest in free energy of the top and the two sides, with no tunnelling, diffusion or count of equivalent paths. Where two fragments meet, a constant is per site, and is to be multiplied by both coverages. The adsorbate's atoms vibrate harmonically on a rigid slab, with imaginary modes and those under 50 cm⁻¹ raised to that, which understates the entropy of what is loosely bound. They leave out the layer's own vibrations and the entropy of its arrangements. The products apart have no energy here, so no rise to them is counted.", "°C": [200, 300, 400], "forward": {"rev-vdW-DF2_zero_point_change_to_the_top_eV": -0.02, "rev-vdW-DF2_prefactor_over_the_top_at_300_°C_per_s": "6.8e+12", "log10_rate_constant_per_s": {"rev-vdW-DF2": [10.2, 10.7, 11.0], "r²SCAN+rVV10": [9.2, 9.9, 10.4], "optB88-vdW": [10.6, 11.0, 11.3], "RPBE": [11.3, 11.6, 11.8], "range": [2.1, 1.7, 1.4], "range_without_RPBE": [1.4, 1.1, 0.9]}}, "from_the_gas": {"about": "Of an ideal gas that is trapped at every collision, and then either leaves or takes this step, on 15 sites a nm². It assumes a free way to where the path begins, which may be a ready hole in the layer, so the real chance may be orders of magnitude lower.", "collisions_per_site_and_s_at_10_Pa": [4500.0, 4100.0, 3800.0], "log10_chance_per_collision_if_the_way_in_is_free": {"rev-vdW-DF2": [0.0, 0.0, 0.0], "r²SCAN+rVV10": [0.0, 0.0, 0.0], "optB88-vdW": [0.0, 0.0, 0.0], "RPBE": [-1.0, -1.9, -2.5], "range": [1.0, 1.9, 2.5], "range_without_RPBE": [0.0, 0.0, 0.0]}}}, "in_rev-vdW-DF2": {"apart": {"Ir(CH2CHCH2)3*": "Ir to 5 Ir; C to 1 Ir (×4); C to 2 Ir; H to 1 Ir"}, "along_the_path": {"before": {"eV_against_the_top_on_the_structures_mesh": -0.06, "parting_Ir1–C23_Å": 2.21, "bonded": "Ir to 5 Ir; C to 1 Ir (×5)"}, "top": {"eV_against_the_top_on_the_structures_mesh": 0.0, "parting_Ir1–C23_Å": 2.4, "bonded": "Ir to 5 Ir; C to 1 Ir (×5)"}, "after": {"eV_against_the_top_on_the_structures_mesh": -0.33, "parting_Ir1–C23_Å": 3.21, "bonded": "Ir to 5 Ir; C to 1 Ir (×6)"}}, "at_the_top": {"bonds_to_the_slab_Å": {"Ir1–Ir(s)": [2.68, 2.7, 2.75, 2.75, 2.89], "C2–Ir(s)": [2.18], "C5–Ir(s)": [2.21], "C10–Ir(s)": [2.13], "C18–Ir(s)": [2.13], "C21–Ir(s)": [2.14]}, "own_bonds_Å": {"C2–C5": 1.44, "Ir1–C7": 2.21, "C5–C7": 1.51, "Ir1–C13": 2.23, "C10–C13": 1.48, "Ir1–C15": 2.18, "C13–C15": 1.42, "C18–C21": 1.48, "Ir1–C23": 2.4, "C21–C23": 1.46}, "bader_charge_e": -0.2, "bader_charges_e": {"Ir1": 0.29, "C2": -0.13, "C5": -0.05, "C7": -0.11, "C10": -0.14, "C13": -0.06, "C15": -0.09, "C18": -0.11, "C21": -0.09, "C23": -0.12}, "work_function_eV": {"the_layer_alone": 5.71, "with_it": 4.63}, "wavenumbers_cm-1": "113i 69 94 102 119 125 131 178 182 220 229 249 292 311 363 370 378 400 444 445 454 494 545 556 611 658 669 723 747 798 838 861 891 912 922 937 944 954 962 969 1002 1023 1039 1045 1100 1130 1137 1147 1167 1198 1221 1324 1328 1331 1364 1390 1393 1402 1404 1464 2664 2753 2902 2925 2938 2958 2975 2991 3006 3011 3016 3035 3073 3095 3109", "to_the_nearest_spectators_Å": ["H11–H(l) 2.32", "C18–H(l) 2.39", "C5–H(l) 2.51"], "structure_Å": "Ir1 0.00 0.00 0.91; C2 3.38 2.91 2.10; H3 2.81 3.85 2.17; H4 4.29 2.90 2.71; C5 2.63 1.69 1.93; H6 3.07 0.80 2.39; C7 1.13 1.65 1.85; H8 0.73 2.58 1.36; H9 0.77 1.67 2.89; C10 -1.13 -2.62 1.86; H11 -1.05 -3.74 1.98; H12 -1.83 -2.29 2.64; C13 0.21 -2.00 1.87; H14 0.96 -2.57 1.31; C15 0.70 -0.98 2.73; H16 0.14 -0.66 3.60; H17 1.79 -0.90 2.82; C18 -3.14 2.73 2.10; H19 -2.31 3.24 2.61; H20 -4.11 3.07 2.49; C21 -2.98 1.26 2.06; H22 -3.88 0.67 2.27; C23 -1.71 0.66 2.46; H24 -1.05 1.36 2.99; H25 -1.82 -0.30 2.95; Ir(s) -0.29 1.27 -1.43; Ir(s) 0.25 -1.42 -1.43; Ir(s) 2.10 0.30 -0.75; Ir(s) -2.48 0.81 0.03; Ir(s) -1.97 -1.93 0.03; Ir(s) 3.84 2.11 0.12; Ir(s) -3.12 3.42 0.08; H(l) -0.97 -5.90 1.16; H(l) -3.08 4.91 1.10; H(l) 4.81 0.88 0.98"}}, "doubts": ["The barrier to getting through the layer from the gas has no estimate here, and may be what limits this step."], "run_times": ["a search for a fragment's layers with the learned potential PET-MAD (163 atoms): 3,599 s on 16 vCPUs (AMD EPYC).", "anneals by molecular dynamics, and relaxations with a learned potential, and not DFT (130 atoms): 64 s on one shared H100.", "relaxations with a learned potential, and not DFT (130 atoms): 1 s on one shared H100.", "rev-vdW-DF2 relaxation of a slab in our DFT code, 4 runs (130 atoms): 131 to 173 s each on 16 vCPUs (AMD EPYC).", "rev-vdW-DF2 single point on a slab in our DFT code, with a search for lower electronic states, 4 runs (130 to 155 atoms): 121 to 446 s each on 16 vCPUs (AMD EPYC).", "a search for a fragment's poses with the learned potential PET-MAD (145 atoms): 1,991 s on 16 vCPUs (Intel Xeon).", "a search for a step's saddles with the learned potential PET-MAD, 2 runs (145 to 155 atoms): 2,767 to 4,194 s each on 16 vCPUs (AMD EPYC, Intel Xeon).", "a search for a fragment's poses among spectators with the learned potential PET-MAD (155 atoms): 2,537 s on 16 vCPUs (Intel Xeon).", "rev-vdW-DF2 search for a saddle and its ends in our DFT code, with the learned potential PET-MAD choosing the steps (155 atoms): 3,266 s on 16 vCPUs (AMD EPYC).", "r²SCAN+rVV10 single point on a slab in our DFT code, with a search for lower electronic states, 2 runs (130 to 155 atoms): 278 to 549 s each on 16 vCPUs (AMD EPYC, Intel Xeon).", "optB88-vdW single point on a slab in our DFT code, with a search for lower electronic states, 2 runs (130 to 155 atoms): 97 to 171 s each on 16 vCPUs (AMD EPYC, Intel Xeon).", "RPBE single point on a slab in our DFT code, with a search for lower electronic states, 2 runs (130 to 155 atoms): 70 to 92 s each on 16 vCPUs (AMD EPYC, Intel Xeon).", "rev-vdW-DF2 force constants of an adsorbate by finite differences in our DFT code, 5 runs (155 atoms): 1,313 to 4,216 s each on 16 vCPUs (AMD EPYC, Intel Xeon)."]}